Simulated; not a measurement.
{"formula": "Li4AlNbO6", "space_group": "C2", "property": "refractive index and optical absorption", "method": {"name": "r²SCAN by independent particles, moved to HSE06's gap, without excitons, local fields, phonons or spin–orbit coupling", "program": "dft", "known_error": "In our tests on 54 crystals with direct gaps over 1.2 eV, it missed the refractive index measured below the gap by 3% on average, while Abbe numbers were about a quarter too high, and absorption near the edge was often only half the measured."}, "notes": ["The onsets share the error of HSE06's gap. In our tests on 35 oxides of early transition metals to which it gave over 4 eV, HSE06's gap was always wider than the measured one, mostly an edge of absorption, by 1.0 eV on average.", "Coordinates of k are in the reciprocal axes of the conventional cell.", "The remaining notes are on the crystal's structure and ground state.", "In a wide-gap oxide of Ti, V, Nb, Ta, Mo or W, the gap in r²SCAN is typically 0 to 15% below the measured edge of absorption, by our tests."], "structure": {"cell": {"a": 5.05, "b": 8.753, "c": 5.076, "beta": 109.28}, "sites": [["Li", "2a", 0, 0, 0], ["Li", "2a", 0, 0.3185, 0], ["Li", "2a", 0, 0.6783, 0], ["Li", "2b", 0, 0.1619, 0.5], ["Al", "2b", 0, 0.8299, 0.5], ["Nb", "2b", 0, 0.4956, 0.5], ["O", "4c", 0.2176, 0.6676, 0.7291], ["O", "4c", 0.2386, 0.839, 0.2745], ["O", "4c", 0.2466, 0.9808, 0.7255]], "relaxed_in": "r²SCAN", "starting_structure": "a calculated one from the Open Quantum Materials Database"}, "values": {"refractive_index_at_long_wavelengths": 1.91, "electronic_permittivity": 3.65, "refractive_index_at_589_nm": 1.95, "refractive_index_at_589_nm_by_polarisation": {"nearly perpendicular to the ab plane": 1.9, "along b": 1.97, "at 3° from a": 1.98}, "birefringence_at_long_wavelengths": 0.077, "birefringence_at_589_nm": 0.083, "abbe_number": 36, "onset_of_direct_absorption_at_1_per_μm_eV": 5.44, "onset_above_band_gap_eV": 0.09, "onset_of_direct_absorption_at_10_per_μm_eV": 5.64, "direct_absorption_at_589_nm_per_μm": 0, "efficiency_of_an_ideal_solar_cell_0.5_μm_thick_by_direct_absorption_percent": 0.0}, "ground_state": {"method": "r²SCAN", "program": "dft", "energy_above_hull_meV_per_atom": 33, "magnetic_order": "none"}, "notes_on_the_results": {"notes": ["Every transition is moved up by 1.09 eV, which makes the least direct gap 5.43 eV, as in HSE06. The band gap in HSE06 is 5.36 eV, and without phonons nothing is absorbed between the two.", "The transition across r²SCAN's least direct gap, at the zone-boundary point k = (0, 1, 0), is weak: its Kane energy 2|p|²/m is 0.23 eV, as a mean over polarisations. The first transition at that point whose mean Kane energy is 1 eV or more lies 1.28 eV higher.", "The polarisations' onsets lie close together: their spread, from where one reaches 1 per μm to where all do, is 0.04 eV.", "Up to 12 eV, the mean ε₂, smoothed by 0.1 eV, has peaks of 5.3 at 6.7 eV and 8.3 at 10.4 eV."]}, "run_times": {"this_property": ["HSE06 single point with band energies (12 atoms, 60 k-points, bands at 7 k-points): 29 s on 16 vCPUs (Intel Xeon).", "r²SCAN single point with independent-particle optics (12 atoms, 180 k-points, 65 bands, k·p interpolation between the k-points): 76 s on 4 vCPUs (Intel Xeon).", "r²SCAN single point with independent-particle optics (12 atoms, 180 k-points, 1 k-point for the optics, 24 empty bands): 29 s on 4 vCPUs (Intel Xeon).", "Together these used 15 vCPU-minutes."]}}